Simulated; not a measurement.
{"formula": "Ge2TeSe", "space_group": "Pmc2_1", "property": "quasiparticle band gap", "method": {"name": "G₀W₀ from r²SCAN, without phonons or spin–orbit coupling, but for the values that name the coupling", "program": "dft", "known_error": "In our tests on 16 semiconductors with heavy atoms, none an oxide, G₀W₀ from r²SCAN missed the measured band gap by 0.2 eV on average without spin–orbit coupling, and by 0.13 with it."}, "notes": ["For the gap with spin–orbit coupling, each band edge is moved as the coupling moves it in r²SCAN.", "The DFT code gives the quasiparticle levels, and our own scripts extrapolate them in plane waves and k-points and interpolate them onto a denser mesh of k-points.", "Coordinates of k are in the reciprocal axes of the conventional cell."], "structure": {"cell": {"a": 4.072, "b": 4.213, "c": 11.829}, "sites": [["Ge", "2a", 0, 0.0604, 0], ["Ge", "2b", 0.5, 0.4622, 0.2355], ["Te", "2a", 0, 0.0589, 0.7636], ["Se", "2b", 0.5, 0.4644, 0.0196]], "relaxed_in": "r²SCAN+rVV10", "starting_structure": "a calculated one from the Alexandria database"}, "values": {"band_gap_eV": 0.39, "gap_type": "indirect, but nearly direct", "valence_top_at": "near k = (0, 0.46, 0.25)", "conduction_bottom_at": "near k = (0.5, 0.02, 0.01)", "least_direct_gap_eV": 0.46, "least_direct_gap_at": "near k = (0.5, 0, 0.12)", "numerical_error_eV": 0.08, "quasiparticle_weight_at_valence_top": 0.76, "quasiparticle_weight_at_conduction_bottom": 0.77, "gap_between_the_same_states_in_r²SCAN_eV": 0.33, "gap_between_the_same_states_with_bare_exchange_eV": 3.1, "band_gap_with_spin_orbit_eV": 0.33, "gap_type_with_spin_orbit": "indirect", "valence_top_with_spin_orbit_at": "near k = (0.43, 0, 0)", "least_direct_gap_with_spin_orbit_eV": 0.44}, "ground_state": {"method": "r²SCAN+rVV10", "program": "dft", "energy_above_hull_meV_per_atom": 66, "band_gap_eV": 0.32, "band_gap_with_spin_orbit_eV": 0.23, "magnetic_order": "none"}, "notes_on_the_results": {"notes": ["G₀W₀ starts from r²SCAN without rVV10, whose gap on this structure is 0.33 eV.", "On 72 k-points, with the screening and the empty bands cut off at 100 eV, G₀W₀'s gap is an unconverged 0.36 eV. Extrapolating the mesh, from 36 and 72 points, changes that by −0.06 eV. Extrapolating the basis, by runs with harder PAW files and cutoffs of up to 260 eV on a coarser mesh, and by a remainder that is fitted to higher cutoffs in small cells, changes it by +0.10 eV. An edge lies between the mesh's points, where the correction is interpolated. The numerical error is about ±0.08 eV, mostly from the k-mesh.", "With the coupling, r²SCAN's least direct gap is 0.36 eV. Its bands are taken not to be inverted, since the states on the gap's two sides don't exchange their weights on the elements."]}, "run_times": {"this_property": ["G₀W₀@r²SCAN quasiparticle energies with their ground state, 3 runs (8 atoms): from 29 s (36 k-points, 521 bands, 100 eV screening cutoff) to 77 s (16 k-points, 1,037 bands, 165 eV screening cutoff) on 16 vCPUs (AMD EPYC), summing to 2.9 min.", "G₀W₀@r²SCAN quasiparticle energies with their ground state, 3 runs (8 atoms): from 12 s (4 k-points, 521 bands, 100 eV screening cutoff) to 70 s (16 k-points, 556 bands, 105 eV screening cutoff) on 4 vCPUs (AMD EPYC), summing to 2.4 min.", "G₀W₀@r²SCAN quasiparticle energies with their ground state (8 atoms, 16 k-points, 1,992 bands, 260 eV screening cutoff): 3.2 min on 60 vCPUs (Intel Xeon).", "r²SCAN+rVV10 single point with band energies, 2 runs (8 atoms, 120 k-points): 10 s (bands at 4 k-points) and 20 s (bands at 29 k-points) on 4 vCPUs (AMD EPYC).", "r²SCAN single point, 2 runs (8 atoms): 8 s (50 k-points) and 15 s (196 k-points) on 4 vCPUs (Intel Xeon).", "r²SCAN single point with band energies (8 atoms, 120 k-points, bands at 145 k-points): 14 s on 16 vCPUs (AMD EPYC).", "r²SCAN single point with band energies, 4 runs (8 atoms, 120 k-points): from 12 s (bands at 25 k-points) to 17 s (bands at 52 k-points) on 4 vCPUs (Intel Xeon), summing to 57 s.", "r²SCAN+SOC single point with band energies, 2 runs (8 atoms, 80 k-points): 11 s (bands at 9 k-points) and 14 s (with a search for the band edges over many further k-points) on 16 vCPUs (AMD EPYC).", "r²SCAN single point with band energies, 2 runs (8 atoms): 7 s (120 k-points, bands at 4 k-points) and 7 s (80 k-points, bands at 9 k-points) on 4 vCPUs (AMD EPYC).", "Together these used 4.4 vCPU-hours."]}}